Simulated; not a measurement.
{"title": "Electromigration barriers: the Zr adatom on Al3Zr(110)", "crystal": {"formula": "Al3Zr", "structure": "D023", "space group": "I4/mmm (139)", "r²SCAN conventional cell's edges in Å, and its angles": [4.002, 4.002, 17.224, 90.0, 90.0, 90.0]}, "face": "An ideal cut, bare and relaxed, with no search for a reconstruction or segregation. It has Al outermost. Of this plane's 2 ideal cuts it's the lowest in r²SCAN, at the exact composition. Those cuts are all between whole layers. A face with only part of its top layer wasn't among them, and can be lower.", "method": "Plane-wave PAW DFT, in a periodic slab of 96 atoms, 9.9 Å thick, with its lowest layers held, about 15 Å of vacuum and a dipole correction, at the perfect crystal's lattice at 0 K, with no spin–orbit coupling or zero-point energy. The learned potential PET-MAD proposed the starting structures, and gives none of the values. Structures and vibrations are r²SCAN's, without spin, with 0.25 eV of Gaussian smearing and k-points about 0.26 Å⁻¹ apart. Energies are single points on an interpolated mesh that is twice as fine, extrapolated from 0.15 eV of smearing to none, each with a search for lower electronic and magnetic states at 0.37 Å⁻¹. PBEsol and RPBE take those structures, scaled to their own volumes of the crystal. The smooth cutoff's middle is 360 eV in r²SCAN and 360 eV in the others. The vibrations of the saddle of hop 3, the saddle of hop 4 and the saddle of hop 5 were run separately, in 11 minutes on an H100, and aren't among its listed runs.", "lab_check": "This method missed its lab check. The main method differed from 11 measured barriers of a metal's own adatom, on faces of Al, Cu, Ir, Rh and W, by 22% on average (9 too high), and gave no value for 1 more. Our limit for passing is 20%. Vacancies, formation energies and compounds' faces are unchecked.", "our_tests": "In r²SCAN, on pure metals, larger slabs moved 47 defects' easiest barriers on average by 5% of their mean size (0.29 eV at most, and 8 by over 10%), their formation energies by 10% (0.22 eV, and 22), and 39 activation energies by 4% (0.28 eV, and 7). Denser k-points moved barriers and activation energies by under 1% on average, and δD's prefactor by up to twofold. Compounds' faces weren't tested so. A search can miss a lower form or route. ", "about": "As this defect travels it carries 1 Zr atom with it. A migration barrier is the highest saddle of the lowest route found on which the defect advances without end, over the lowest form that has the same atoms, which needn't lie on that route. How much it carries depends on its number too, so the activation energy adds its formation energy, with atoms taken from or given to the bulk. That is an effective energy at 300 °C, with the chemical potentials that the bulk's single defects set at the exact composition. δD is its number per area in equilibrium, with its vibrations' entropy, times its diffusion coefficient and an atom's volume, on a terrace with no steps or thermal expansion. Neither δD nor the activation energy is given where it forms for under 0.15 eV in this slab, since a face with so cheap a defect wouldn't stay as it was cut. Rates are from classical harmonic transition-state theory, with the forms in equilibrium with each other, and are poor for barriers under about 0.15 eV. All methods use r²SCAN's vibrations of all the free atoms, in which any mode under 0.9 THz counts as that, but for a saddle's unstable one. Diffusion is that of a walk on the listed hops. A hop with no prefactor of its own takes that of r²SCAN's limiting one, and a form with no vibrations of its own takes the entropy of r²SCAN's lowest. The walk's count of parallel paths can be threefold off. The temperatures stand for a working chip, an accelerated test and the hottest step in making its wiring, at zero pressure. The current's force isn't calculated here. Lengths are in Å, volumes in Å³, charges in e and moments in μB. Bader charges are rough, and are left out where the program found their basins unstable. In r²SCAN the Zr adatom on (110) rests at 0 K as Zr on Al's site and Al adatom, which is 0.25 eV lower, and its barrier counts from there.", "search": {"about": "The potential tried the extra atom's hops, alone and in exchange with a neighbour. The defect could have at most two further misplaced atoms or empty sites, within about 5 Å, and no deeper than 1.6 Å. It sought no saddle over 7 eV. r²SCAN screened the likely hops by single points, and refined the lowest routes by climbing-image elastic bands.", "on the potential": {"forms": 12, "elastic bands": 400}, "in r²SCAN": {"single points": 31, "relaxations": 9, "elastic bands": 8}}, "supercell": [[8.4887, -8.6122, 0.0], [8.4887, 8.6122, 0.0], [0.0, 0.0, 25.0]], "top layers of the clean face, in r²SCAN": {"Al": {"mean Bader charge": -0.2}, "Zr": {"mean Bader charge": 0.93}}, "forms, with energies over each method's lowest": [{"form": 1, "energy, eV": {"r²SCAN": 0.0, "PBEsol": 0.0, "RPBE": 0.0}, "in r²SCAN": {"parts": [{"part": "Zr on Al's site", "site's depth under the top": 1.1, "neighbours": {"Al": "1 at 2.79, 1 at 2.82, 2 at 2.91, 2 at 2.96, 1 at 3.13, 1 at 3.14", "Zr": "1 at 2.97, 1 at 2.99, 1 at 3.14"}, "Bader charge": 0.85}, {"part": "Al adatom", "height over the top": 1.05, "straight beneath": "Al, 2.6 down", "neighbours": {"Al": "1 at 2.60, 2 at 2.68, 1 at 2.77, 1 at 2.90"}, "Bader charge": -0.11}], "the parts' distances from each other, from an antisite's lattice site": [5.69], "structure": {"elements, in order": "Al36Zr12Al36Zr13", "positions": [[11.3183, -2.1616, 6.5], [5.6591, 2.1616, 6.5], [1.4148, 0.0, 7.9148], [4.2444, 0.0, 7.9148], [9.9035, -4.3061, 7.9148], [4.2444, 4.3061, 7.9148], [14.1478, -2.1616, 9.3296], [2.8296, 2.1616, 9.3296], [4.2444, 0.0, 10.7444], [1.4148, 0.0, 10.7444], [4.2444, 4.3061, 10.7444], [9.9035, -4.3061, 10.7444], [8.4887, 6.4505, 6.5], [11.3183, 2.1616, 6.5], [7.0739, 0.0, 7.9148], [9.9035, 0.0, 7.9148], [7.0739, 4.3061, 7.9148], [9.9035, 4.3061, 7.9148], [2.8296, -2.1616, 9.3296], [8.4887, 2.1616, 9.3296], [9.9035, 0.0, 10.7444], [7.0739, 0.0, 10.7444], [9.9035, 4.3061, 10.7444], [7.0739, 4.3061, 10.7444], [5.6591, -2.1616, 6.5], [8.4887, -6.4505, 6.5], [12.733, 0.0, 7.9148], [15.5626, 0.0, 7.9148], [4.2444, -4.3061, 7.9148], [7.0739, -4.3061, 7.9148], [8.4887, -2.1616, 9.3296], [14.1478, 2.1616, 9.3296], [15.5626, 0.0, 10.7444], [12.733, 0.0, 10.7444], [7.0739, -4.3061, 10.7444], [4.2444, -4.3061, 10.7444], [2.8296, 2.045, 6.5], [14.1478, -2.045, 6.5], [5.6591, 2.045, 9.3296], [11.3183, -2.045, 9.3296], [8.4887, 2.045, 6.5], [2.8296, -2.045, 6.5], [11.3183, 2.045, 9.3296], [8.4887, 6.5672, 9.3296], [14.1478, 2.045, 6.5], [8.4887, -2.045, 6.5], [8.4887, -6.5672, 9.3296], [5.6591, -2.045, 9.3296], [11.304, -2.1474, 12.1621], [5.674, 2.1703, 12.1687], [1.4255, 0.0154, 13.608], [4.2592, 0.0368, 13.6355], [9.8635, -4.3194, 13.5138], [4.1958, 4.3135, 13.5328], [2.802, 2.1588, 14.8905], [4.28, 0.054, 16.4771], [1.4617, 0.0336, 16.4888], [3.9765, 4.2763, 16.3972], [9.7653, -4.3226, 16.2172], [8.5036, 6.4547, 12.1614], [11.3229, 2.1496, 12.1578], [7.067, 0.0404, 13.6669], [9.8933, 0.0059, 13.6386], [7.1098, 4.3182, 13.5223], [9.9363, 4.3008, 13.5094], [2.8867, -2.0295, 15.3363], [8.5226, 2.0622, 15.3073], [9.8631, 0.0321, 16.4564], [7.0649, 0.0289, 16.4612], [10.057, 4.2809, 16.1564], [7.3611, 4.2606, 16.2543], [5.6612, -2.1404, 12.1646], [8.4682, -6.461, 12.1565], [12.7621, -0.0695, 13.673], [15.5382, -0.0563, 13.6697], [4.2592, -4.3076, 13.4961], [7.0594, -4.3185, 13.4969], [8.4372, -2.0377, 15.3459], [14.1538, 2.0019, 15.34], [15.5242, -0.1224, 16.4284], [12.7509, -0.116, 16.4238], [7.0302, -4.3151, 16.1319], [4.2802, -4.3232, 16.1332], [11.2591, -6.4656, 17.4865], [2.83, 2.0316, 12.1373], [14.1486, -2.0395, 12.1295], [5.6444, 2.1817, 15.0286], [11.2029, -2.0882, 15.0113], [8.4938, 2.0305, 12.1943], [2.8406, -2.0066, 12.1923], [11.352, 2.0232, 14.9717], [8.6122, 6.5582, 15.0137], [14.1409, 2.0053, 12.1879], [8.481, -2.0126, 12.199], [8.4791, -6.5874, 14.9973], [5.6578, -2.0373, 14.985], [14.1439, -2.3877, 15.2504]]}}}, {"form": 2, "energy, eV": {"r²SCAN": 0.1, "PBEsol": 0.1, "RPBE": 0.1}, "in r²SCAN": {"parts": [{"part": "Zr on Al's site", "site's depth under the top": 1.1}, {"part": "Al adatom", "height over the top": 0.97, "straight beneath": "Al, 2.6 down", "neighbours": {"Al": "1 at 2.56, 2 at 2.77, 2 at 2.82"}}], "the parts' distances from each other, from an antisite's lattice site": [4.69], "its vibrations' entropy over form 1's, in k": 0.2, "its share of these defects at 300 °C": 0.07}}, {"form": 3, "energy, eV": {"r²SCAN": 0.25, "PBEsol": 0.32, "RPBE": 0.25}, "in r²SCAN": {"parts": [{"part": "Zr adatom", "height over the top": 1.16, "straight beneath": "Al, 2.7 down", "neighbours": {"Al": "1 at 2.68, 2 at 2.80, 2 at 2.86"}}]}}, {"form": 4, "energy, eV": {"r²SCAN": 0.37, "PBEsol": 0.37, "RPBE": 0.34}, "in r²SCAN": {"parts": [{"part": "Zr on Al's site", "site's depth under the top": 0.3}, {"part": "Al adatom", "height over the top": 1.03, "straight beneath": "Al, 2.6 down", "neighbours": {"Al": "2 at 2.61, 1 at 2.75, 1 at 2.86", "Zr": "1 at 2.90"}}], "the parts' distances from each other, from an antisite's lattice site": [3.11]}}, {"form": 5, "energy, eV": {"r²SCAN": 0.63, "PBEsol": 0.69, "RPBE": 0.6}, "in r²SCAN": {"parts": [{"part": "Zr on Al's site", "site's depth under the top": 0.0, "moment": 0.73}, {"part": "Al adatom", "height over the top": 1.07, "straight beneath": "no atom", "neighbours": {"Al": "1 at 2.61, 2 at 2.66, 1 at 3.04", "Zr": "1 at 2.90"}}], "the parts' distances from each other, from an antisite's lattice site": [3.11]}}, {"form": 6, "energy, eV": {"r²SCAN": 0.88, "PBEsol": 0.93, "RPBE": 0.84}, "in r²SCAN": {"parts": [{"part": "Zr adatom", "height over the top": 1.19, "straight beneath": "Zr, 2.8 down", "neighbours": {"Zr": "1 at 2.79", "Al": "4 at 2.88"}, "moment": 0.71}]}}, {"form": 7, "energy, eV": {"r²SCAN": 1.0, "PBEsol": 0.93, "RPBE": 0.87}, "in r²SCAN": {"parts": [{"part": "Zr on Al's site", "site's depth under the top": 0.3}, {"part": "Al adatom", "height over the top": 1.17, "straight beneath": "no atom", "neighbours": {"Al": "2 at 2.62, 1 at 3.11, 1 at 3.33", "Zr": "1 at 2.86, 1 at 2.97"}}], "the parts' distances from each other, from an antisite's lattice site": [3.34]}}], "hops, with energies likewise": [{"hop": 1, "from form": 6, "to form": 3, "moves": ["Zr goes 2.82 Å"], "saddle, eV": {"r²SCAN": 1.24, "PBEsol": 1.23, "RPBE": 1.18}, "r²SCAN Vineyard prefactor from form 1, THz": 6.5}, {"hop": 2, "from form": 7, "to form": 4, "moves": ["Al goes 4.05 Å"], "saddle, eV": {"r²SCAN": 1.32, "PBEsol": 1.24, "RPBE": 1.15}}, {"hop": 3, "from form": 5, "to form": 5, "moves": ["Al goes 2.63 Å, from Al's site to off the sites", "Al goes 2.63 Å, from off the sites to Al's site"], "saddle, eV": {"r²SCAN": 1.57, "PBEsol": 1.44, "RPBE": 1.39}, "r²SCAN Vineyard prefactor from form 1, THz": 25.0}, {"hop": 4, "from form": 4, "to form": 7, "moves": ["Al goes 2.65 Å, from off the sites to Al's site", "Al goes 2.52 Å, from Al's site to off the sites"], "saddle, eV": {"r²SCAN": 1.58, "PBEsol": 1.4, "RPBE": 1.4}, "r²SCAN Vineyard prefactor from form 1, THz": 61.0}, {"hop": 5, "from form": 3, "to form": 5, "moves": ["Al goes 3.09 Å, from Al's site to off the sites", "Zr goes 2.86 Å, from off the sites to Al's site"], "saddle, eV": {"r²SCAN": 1.55, "PBEsol": 1.49}, "r²SCAN Vineyard prefactor from form 1, THz": 62.0}, {"hop": 6, "from form": 3, "to form": 4, "moves": ["Al goes 3.09 Å, from Al's site to off the sites", "Zr goes 2.75 Å, from off the sites to Al's site"], "saddle, eV": {"r²SCAN": 1.64, "PBEsol": 1.54, "RPBE": 1.49}, "r²SCAN Vineyard prefactor from form 1, THz": 39.0}], "directions": {"along [-110]": {"the hops in one period of r²SCAN's route, each in some orientation and sense": [1, 1], "limiting hop": {"r²SCAN": 1, "PBEsol": 1, "RPBE": 1}, "migration barrier, eV": {"r²SCAN": 1.24, "PBEsol": 1.23, "RPBE": 1.18, "spread": "0.07 eV, or 5% of their mean size"}, "form 1 isn't on this route, whose barrier from its own lowest form is, in eV": {"r²SCAN": 1.0, "PBEsol": 0.9, "RPBE": 0.93}, "activation energy, with its formation, eV": {"r²SCAN": 2.66, "PBEsol": 2.67, "RPBE": 2.44, "spread": "0.23 eV, or 9% of their mean size"}, "rates": {"r²SCAN unstable mode, i THz": 1.5, "r²SCAN Vineyard prefactor from form 1, in the fixed cell, THz": 6.5, "log10 of the passages over one such saddle each way, per second, over the number of defects in the lowest form": {"100 °C": {"r²SCAN": -4.0, "PBEsol": -3.7, "RPBE": -3.1, "spread": 0.9}, "300 °C": {"r²SCAN": 1.9, "PBEsol": 2.0, "RPBE": 2.5, "spread": 0.6}, "400 °C": {"r²SCAN": 3.5, "PBEsol": 3.6, "RPBE": 4.0, "spread": 0.5}}}, "log10 of the defect's own diffusion coefficient at 300 °C, in cm²/s": {"r²SCAN": -13.2, "PBEsol": -13.1, "RPBE": -12.7}, "log10 of δD, in cm³/s": {"100 °C": {"r²SCAN": -45.6, "PBEsol": -45.8, "RPBE": -42.8, "spread": 3.0}, "300 °C": {"r²SCAN": -33.1, "PBEsol": -33.2, "RPBE": -31.3, "spread": 1.9}, "400 °C": {"r²SCAN": -29.6, "PBEsol": -29.7, "RPBE": -28.1, "spread": 1.6}}, "limiting saddle, in r²SCAN": {"moving atoms": [{"element": "Zr", "off the straight line": 0.02, "neighbours": {"Al": "1 at 2.68, 1 at 2.69, 1 at 2.98", "Zr": "1 at 2.86"}, "Bader charge": 0.39, "moment": 1.17}], "structure": {"elements, in order": "Al36Zr12Al36Zr13", "positions": [[11.3183, -2.1616, 6.5], [5.6591, 2.1616, 6.5], [1.4148, 0.0, 7.9148], [4.2444, 0.0, 7.9148], [9.9035, -4.3061, 7.9148], [4.2444, 4.3061, 7.9148], [14.1478, -2.1616, 9.3296], [2.8296, 2.1616, 9.3296], [4.2444, 0.0, 10.7444], [1.4148, 0.0, 10.7444], [4.2444, 4.3061, 10.7444], [9.9035, -4.3061, 10.7444], [8.4887, 6.4505, 6.5], [11.3183, 2.1616, 6.5], [7.0739, 0.0, 7.9148], [9.9035, 0.0, 7.9148], [7.0739, 4.3061, 7.9148], [9.9035, 4.3061, 7.9148], [2.8296, -2.1616, 9.3296], [8.4887, 2.1616, 9.3296], [9.9035, 0.0, 10.7444], [7.0739, 0.0, 10.7444], [9.9035, 4.3061, 10.7444], [7.0739, 4.3061, 10.7444], [5.6591, -2.1616, 6.5], [8.4887, -6.4505, 6.5], [12.733, 0.0, 7.9148], [15.5626, 0.0, 7.9148], [4.2444, -4.3061, 7.9148], [7.0739, -4.3061, 7.9148], [8.4887, -2.1616, 9.3296], [14.1478, 2.1616, 9.3296], [15.5626, 0.0, 10.7444], [12.733, 0.0, 10.7444], [7.0739, -4.3061, 10.7444], [4.2444, -4.3061, 10.7444], [2.8296, 2.045, 6.5], [14.1478, -2.045, 6.5], [5.6591, 2.045, 9.3296], [11.3183, -2.045, 9.3296], [8.4887, 2.045, 6.5], [2.8296, -2.045, 6.5], [11.3183, 2.045, 9.3296], [8.4887, 6.5672, 9.3296], [14.1478, 2.045, 6.5], [8.4887, -2.045, 6.5], [8.4887, -6.5672, 9.3296], [5.6591, -2.045, 9.3296], [11.3199, -2.1508, 12.1528], [5.6664, 2.1608, 12.1482], [1.4267, -0.0013, 13.6497], [4.232, -0.0263, 13.6202], [9.9136, -4.319, 13.5081], [4.2482, 4.3251, 13.5064], [14.1477, -2.0363, 15.2787], [2.8311, 2.1141, 15.1987], [4.2323, -0.194, 16.4951], [1.4567, 0.0227, 16.4659], [4.1815, 4.4859, 16.21], [9.8783, -4.2616, 16.1611], [8.4833, 6.4577, 12.168], [11.3187, 2.1565, 12.1571], [7.0949, -0.0073, 13.6594], [9.8935, 0.014, 13.6302], [7.0762, 4.315, 13.5197], [9.8966, 4.3053, 13.4986], [2.8121, -2.1096, 15.2184], [8.4791, 2.088, 15.2396], [9.8458, 0.0281, 16.4353], [7.0174, 0.0416, 16.4956], [9.8892, 4.2991, 16.1459], [7.0368, 4.291, 16.186], [5.6595, -2.1667, 12.1458], [8.4915, -6.4598, 12.1654], [12.7398, 0.0107, 13.6438], [15.5591, 0.0048, 13.6503], [4.2375, -4.3091, 13.4946], [7.0734, -4.3182, 13.4944], [8.4641, -2.0302, 15.3231], [14.1454, 2.0772, 15.3083], [15.5346, 0.012, 16.4565], [12.7404, 0.0135, 16.4434], [7.0639, -4.2928, 16.1366], [4.2366, -4.3059, 16.1417], [2.8363, 2.012, 12.1875], [14.1464, -2.0093, 12.1861], [5.6329, 2.0633, 14.9411], [11.29, -2.0194, 14.9556], [8.4918, 2.0156, 12.1752], [2.8223, -2.0165, 12.1731], [11.3087, 2.0663, 14.9761], [8.4819, 6.5572, 14.997], [14.1496, 2.0122, 12.1819], [8.494, -2.0183, 12.193], [8.4922, -6.5491, 14.9879], [5.6563, -2.0748, 14.9421], [4.5911, 2.2165, 17.604]]}}}, "across [-110]": {"the hops in one period of r²SCAN's route, each in some orientation and sense": [6, 2, 4, 6, 5, 3, 5], "limiting hop": {"r²SCAN": 6, "PBEsol": 6, "RPBE": 6}, "migration barrier, eV": {"r²SCAN": 1.64, "PBEsol": 1.54, "RPBE": 1.49, "spread": "0.15 eV, or 10% of their mean size"}, "form 1 isn't on this route, whose barrier from its own lowest form is, in eV": {"r²SCAN": 1.4, "PBEsol": 1.22, "RPBE": 1.24}, "activation energy, with its formation, eV": {"r²SCAN": 3.06, "PBEsol": 2.99, "RPBE": 2.76, "spread": "0.30 eV, or 10% of their mean size"}, "rates": {"r²SCAN unstable mode, i THz": 2.7, "r²SCAN Vineyard prefactor from form 1, in the fixed cell, THz": 39.0, "log10 of the passages over one such saddle each way, per second, over the number of defects in the lowest form": {"100 °C": {"r²SCAN": -8.6, "PBEsol": -7.2, "RPBE": -6.5, "spread": 2.1}, "300 °C": {"r²SCAN": -0.9, "PBEsol": 0.0, "RPBE": 0.5, "spread": 1.4}, "400 °C": {"r²SCAN": 1.3, "PBEsol": 2.1, "RPBE": 2.4, "spread": 1.1}}}, "log10 of the defect's own diffusion coefficient at 300 °C, in cm²/s": {"r²SCAN": -15.7, "PBEsol": -14.8, "RPBE": -14.4}, "log10 of δD, in cm³/s": {"100 °C": {"r²SCAN": -49.9, "PBEsol": -49.0, "RPBE": -46.0, "spread": 3.9}, "300 °C": {"r²SCAN": -35.6, "PBEsol": -35.0, "RPBE": -33.0, "spread": 2.6}, "400 °C": {"r²SCAN": -31.6, "PBEsol": -31.1, "RPBE": -29.5, "spread": 2.1}}, "limiting saddle, in r²SCAN": {"moving atoms": [{"element": "Al", "off the straight line": 0.56, "neighbours": {"Al": "1 at 2.58, 1 at 2.80, 1 at 3.22", "Zr": "1 at 2.77, 1 at 2.87"}}, {"element": "Zr", "off the straight line": 0.28, "neighbours": {"Al": "1 at 2.62, 1 at 2.77, 1 at 2.87, 1 at 2.93, 1 at 3.41", "Zr": "1 at 3.15"}}], "structure": {"elements, in order": "Al36Zr12Al36Zr13", "positions": [[11.3183, -2.1616, 6.5], [5.6591, 2.1616, 6.5], [1.4148, 0.0, 7.9148], [4.2444, 0.0, 7.9148], [9.9035, -4.3061, 7.9148], [4.2444, 4.3061, 7.9148], [14.1478, -2.1616, 9.3296], [2.8296, 2.1616, 9.3296], [4.2444, 0.0, 10.7444], [1.4148, 0.0, 10.7444], [4.2444, 4.3061, 10.7444], [9.9035, -4.3061, 10.7444], [8.4887, 6.4505, 6.5], [11.3183, 2.1616, 6.5], [7.0739, 0.0, 7.9148], [9.9035, 0.0, 7.9148], [7.0739, 4.3061, 7.9148], [9.9035, 4.3061, 7.9148], [2.8296, -2.1616, 9.3296], [8.4887, 2.1616, 9.3296], [9.9035, 0.0, 10.7444], [7.0739, 0.0, 10.7444], [9.9035, 4.3061, 10.7444], [7.0739, 4.3061, 10.7444], [5.6591, -2.1616, 6.5], [8.4887, -6.4505, 6.5], [12.733, 0.0, 7.9148], [15.5626, 0.0, 7.9148], [4.2444, -4.3061, 7.9148], [7.0739, -4.3061, 7.9148], [8.4887, -2.1616, 9.3296], [14.1478, 2.1616, 9.3296], [15.5626, 0.0, 10.7444], [12.733, 0.0, 10.7444], [7.0739, -4.3061, 10.7444], [4.2444, -4.3061, 10.7444], [2.8296, 2.045, 6.5], [14.1478, -2.045, 6.5], [5.6591, 2.045, 9.3296], [11.3183, -2.045, 9.3296], [8.4887, 2.045, 6.5], [2.8296, -2.045, 6.5], [11.3183, 2.045, 9.3296], [8.4887, 6.5672, 9.3296], [14.1478, 2.045, 6.5], [8.4887, -2.045, 6.5], [8.4887, -6.5672, 9.3296], [5.6591, -2.045, 9.3296], [11.3207, -2.1681, 12.1672], [5.6657, 2.1799, 12.161], [1.4297, 0.012, 13.6266], [4.2455, -0.0062, 13.6109], [9.9012, -4.294, 13.509], [4.2616, 4.3173, 13.6731], [14.2229, -2.0289, 15.0457], [2.8102, 2.1203, 14.8249], [4.2725, 0.0554, 16.5282], [1.5295, 0.1578, 16.5063], [4.5437, 5.3768, 16.9878], [9.8478, -4.283, 16.2084], [8.4949, 6.4515, 12.1648], [11.317, 2.1584, 12.168], [7.0818, 0.0102, 13.6395], [9.8957, -0.0051, 13.6525], [7.074, 4.3022, 13.5287], [9.9044, 4.3121, 13.5075], [2.8431, -2.0083, 15.3326], [8.4883, 2.0843, 15.3342], [9.8902, 0.0058, 16.4319], [7.1136, -0.0357, 16.4313], [9.9102, 4.3219, 16.1525], [7.0175, 4.3261, 16.1967], [5.6601, -2.1556, 12.1594], [8.4807, -6.453, 12.1527], [12.7465, -0.0013, 13.6517], [15.5786, 0.0151, 13.6384], [4.2468, -4.3067, 13.4995], [7.0735, -4.3028, 13.4891], [8.4883, -2.0815, 15.2861], [14.152, 2.0609, 15.3195], [15.5545, -0.006, 16.4621], [12.7958, -0.0574, 16.4953], [7.0452, -4.2896, 16.1259], [4.2344, -4.2915, 16.1415], [2.8309, 2.0223, 12.1096], [14.1517, -2.0225, 12.1633], [5.6357, 2.0368, 15.0042], [11.3313, -2.0616, 14.9944], [8.4911, 2.0205, 12.1899], [2.8312, -2.0132, 12.1839], [11.3221, 2.05, 14.9923], [8.531, 6.5803, 14.9934], [14.1451, 2.013, 12.1844], [8.4887, -2.016, 12.1811], [8.4977, -6.5383, 14.9928], [5.6596, -2.0389, 14.9783], [3.5569, 2.8019, 17.2467]]}}}}, "for reference, copper's adatom on (111), calculated alike": {"migration barrier, eV": {"r²SCAN": 0.05, "PBEsol": 0.05, "RPBE": 0.05}, "activation energy, with its formation, eV": {"r²SCAN": 0.94, "PBEsol": 0.99, "RPBE": 0.75}}, "doubts": ["Some of these results are doubtful; see the notes after them."], "notes_on_the_results": {"doubts": ["The search found other magnetic states, lower by up to 0.07 eV in r²SCAN. Their energies are used, but their structures weren't relaxed again. r²SCAN tends to overstate metals' magnetism."]}, "run_times": ["r²SCAN relaxation of the crystal, and its stresses in each functional, in the DFT code (8 atoms): 140 s on 16 vCPUs (AMD EPYC).", "r²SCAN relaxation of the clean face in the DFT code (32 atoms): 25 s on 16 vCPUs (Intel Xeon).", "r²SCAN relaxation, 13 runs (96 to 97 atoms): 9 to 16 s each on one H100.", "r²SCAN single point, with a search for lower electronic states, in the DFT code, 6 runs (96 to 97 atoms): 168 to 1,190 s each on 16 vCPUs (AMD EPYC, Intel Xeon, Intel Xeon 6975P-C).", "PBEsol single point, with a search for lower electronic states, in the DFT code, 7 runs (96 to 97 atoms): 15 to 20 s each on one H100.", "RPBE single point, with a search for lower electronic states, in the DFT code, 7 runs (96 to 97 atoms): 15 to 26 s each on one H100.", "r²SCAN vibrations in the DFT code (96 atoms): 29 s on one H100.", "search for forms and paths on a learned potential, 3 runs (97 atoms): 1,226 to 2,185 s each on 16 vCPUs (AMD EPYC).", "r²SCAN single points on proposed structures in the DFT code, 6 runs (97 atoms): 12 to 22 s each on one H100.", "r²SCAN relaxation (97 atoms): 116 s on 16 vCPUs (Intel Xeon).", "r²SCAN climbing-image elastic band in the DFT code, 8 runs (97 atoms): 21 to 35 s each on one H100.", "RPBE single point, with a search for lower electronic states, in the DFT code, 7 runs (97 atoms): 131 to 947 s each on 16 vCPUs (AMD EPYC, Intel Xeon).", "PBEsol single point, with a search for lower electronic states, in the DFT code, 7 runs (97 atoms): 120 to 463 s each on 16 vCPUs (AMD EPYC, Intel Xeon).", "r²SCAN single point, with a search for lower electronic states, in the DFT code, 8 runs (97 atoms): 19 to 33 s each on one H100.", "r²SCAN vibrations, for some of the atoms, in the DFT code, 14 runs (97 atoms): 52 to 85 s each on one H100."]}